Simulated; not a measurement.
{"formula": "RbKGa3", "space_group": "I4/mmm", "property": "band gap", "method": {"name": "HSE06, without phonons or spin–orbit coupling, but for the values that name the coupling", "program": "dft", "known_error": "In our tests on 27 semiconductors to which it gave under 1 eV, HSE06 missed the measured gap by 0.2 eV on average."}, "notes": ["HSE06's band edges were sought on its k-mesh, at points where the ground state's bands lie at or near their edges, and where its own levels pointed to a narrower gap. So a place that symmetry doesn't fix is usually taken from those bands, and is only rough.", "Coordinates of k are in the reciprocal axes of the conventional cell."], "structure": {"cell": {"a": 6.127, "c": 15.174}, "sites": [["Rb", "4e", 0, 0, 0.3884], ["K", "4d", 0, 0.5, 0.25], ["Ga", "4e", 0, 0, 0.1345], ["Ga", "8i", 0.2933, 0, 0]], "relaxed_in": "r²SCAN", "starting_structure": "a calculated one from the Open Quantum Materials Database"}, "values": {"band_gap_eV": 0.57, "gap_type": "indirect", "valence_top_at": "near k = (0.36, 0.36, 0)", "conduction_bottom_at": "near k = (0.4, 0.4, 1)", "least_direct_gap_eV": 0.71, "least_direct_gap_at": "near k = (0.57, 0.43, 0)", "band_gap_with_spin_orbit_eV": 0.57}, "ground_state": {"method": "r²SCAN", "program": "dft", "energy_above_hull_meV_per_atom": 2, "band_gap_eV": 0.42, "magnetic_order": "none"}, "notes_on_the_results": {"notes": ["At their nearest, the two edges' k-points lie 0.25 Å⁻¹ apart.", "Spin–orbit coupling doesn't change the gap in r²SCAN on this structure, and so is taken not to change HSE06's."]}, "run_times": {"this_property": ["HSE06 single point with band energies (10 atoms, 75 k-points, bands at 7 k-points): 33 s on 16 vCPUs (Intel Xeon).", "r²SCAN+SOC single point with band energies (10 atoms, 75 k-points, with a search for the band edges over many further k-points): 7 s on 16 vCPUs (AMD EPYC).", "Together these used 11 vCPU-minutes.", "Of these, the runs added for a study of the band edges with spin–orbit coupling (methods run: r²SCAN+SOC) used 1.9 vCPU-minutes.", "A calculation may also rest on runs that weren't added for it."]}}